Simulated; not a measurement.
{"title": "On bare MgO(100), one Mg atom takes 1 SCH₃", "sort": "removal by an acid", "process": "A model of a step in thermal atomic layer etching. Materials and reagents are varied systematically, so this pair needn't be a known or workable etch.", "surface": "bare MgO(100). The reacting atom is one of the top Mg atoms, chosen for its low coordination. It starts with 5 O as neighbours.", "notation": "Each energy is that of its equation's right side less the left, so it's negative where energy is released. What isn't in square brackets is a gas.", "series": [{"series": "On oxides, a metal atom takes 1 SCH₃", "what_changes": "the surface", "here": "bare MgO(100)"}, {"series": "On the (100) face of a rock-salt oxide, a metal atom takes 1 SCH₃", "what_changes": "the compound", "here": "MgO"}, {"series": "On bare MgO(100), one Mg atom takes 1 of an anionic ligand", "what_changes": "the ligand", "here": "SCH₃"}, {"series": "On bare MgO(100), one Mg atom takes one SCH₃ after another", "what_changes": "their number", "here": 1}], "method": {"slab": "The slab was cut from the bulk crystal, with 3 planes, of which the lowest is held. Its back is bare and relaxed. For this record DFT relaxed all but the 32 held atoms of the slab's 96 (Mg₄₈O₄₈), in a periodic cell of 11.87 by 11.87 Å at 90° (1.41 nm²) that is 25 Å high.", "dft": "Plane-wave PAW DFT in our DFT code, with a cutoff of 570 eV (around which the plane waves fade out), the Γ point alone, Gaussian smearing of 0.02 eV and a dipole correction. Each gas is one molecule in a box, at the same cutoff. Structures were converged on r²SCAN+rVV10's own forces, to 0.03 eV/Å unless a doubt says otherwise, by our optimiser, in which a learned potential only chooses the next point. Each energy is then a single point with a search for lower electronic states, magnetic ones included. The values in HSE06-D3(BJ), rev-vdW-DF2, RPBE and ωB97M-V are such single points on r²SCAN+rVV10's structures, and not those methods' own minima or saddles. RPBE has no dispersion term, so can put a state that dispersion binds, as it does a large adsorbed molecule, far too high.", "search": "Each changed surface was searched with the potential PET-MAD-S 1.6, learned from r²SCAN without spin, with D3(BJ) added, in 432 relaxations from random starts, short hot dynamics, ligands placed anew, hops of anions and hops of protons. Only forms in which every ligand is whole and bonded to the reacting atom, and no other metal atom has moved by over 1.6 Å, were counted. Those counts include a deeper search, from new starts and with more moves of anions, for the surface with 1 SCH₃ on its Mg atom and 1 H on its O atoms. Molecules' shapes and spins were searched with the learned potential OrbMol-v2. DFT relaxed the lowest one or few of each, and its own lowest is given. A lower form may exist."}, "known_errors": ["This sort missed our check against whether acetylacetone etches oxide powders continuously, a little or not at all, which tests only an order. Over 9 cases, the energy of an atom's whole removal from one flat face in r²SCAN+rVV10 put 7 of 20 like pairs (35%) in the measured order, where the mark was 75% and chance gives 50%. So these energies alone don't tell which oxides an acid etches. No other acid was tested. Split afterwards, 4 of 6 pairs of one valence were right, but only 3 of the other 14. The likely reason is that these energies lack the entropy of the gas that is used up, and so favour a metal that takes more ligands.", "A search with twice the effort and another seed led DFT to a form of one of the changed surfaces over 0.1 eV lower in 11 of 46 repeated cases (by up to 1.33 eV). Those repeats were made without any deeper search. On halides, slabs with 1.5 to 2.1 times the atoms changed 12 cases' energies by 0.076 eV on average (2.1% of their mean size), and by at most 0.22. VASP, on the same structures and where it found the same total moments, changed 26 cases' energies by 0.035 eV on average (1.3% of their mean size), and by at most 0.18. A finer k-mesh changed 24 cases' energies by 0.007 eV on average (0.2% of their mean size), and by at most 0.08.", "With two or more ligands on the atom, one search alone can miss a far lower form. ", "Molecules and crystals passed our check of the changes between like cases, against measured or tabulated enthalpies, which include the vibrations that these energies lack. r²SCAN+rVV10's mean errors, with their shares of the enthalpies' mean size, were 0.17 eV (5%) for 19 sublimations of halides, 0.10 eV (9%) for 13 gaseous dimers and adducts, 0.31 eV (33%) for 9 gas reactions that each exchange two to four F for Cl (half of it from InF₃ alone) and 0.33 eV (35%) for 4 reactions that form gaseous acetylacetonates. In the first two groups its values mostly lie above the enthalpies. On r²SCAN+rVV10's structures the four shares were 4, 8, 50 and 52% in HSE06-D3(BJ); 11, 10, 39 and 46% in rev-vdW-DF2; 43, 42, 41 and 53% in RPBE; 4, 5, 35 and 24% in ωB97M-V.", "Energies are electronic ones, extrapolated to no smearing, with no zero-point, thermal or entropy terms and no spin–orbit coupling. They hold for this slab and coverage, and the slab's size wasn't varied for this case.", "These are differences between minima. No barrier was calculated, nor any decomposition of the ligands, and each gas is the one written molecule, though some would condense or form larger ones."], "values": [{"quantity": "energy to take up the last ligand from its acid", "definition": "[the starting surface] + CH₃SH → [the surface with 1 SCH₃ on its Mg atom and 1 H on its O atoms]", "eV": {"r²SCAN+rVV10": -0.54, "HSE06-D3(BJ)": -0.74, "rev-vdW-DF2": -0.36, "RPBE": 0.17, "ωB97M-V": -0.43}, "agreement": "The 4 methods with dispersion agree on the sign, and span 0.38 eV, or 70% of r²SCAN+rVV10's value. RPBE, without dispersion, has the opposite sign to r²SCAN+rVV10."}], "states": {"about": "All of these are r²SCAN+rVV10's, unless a key names another method. An atom's number is its place in the cell, and a bonded neighbour is any atom within about 1.3 times the sum of the covalent radii. A slab's gap and edges are those of the whole thin slab at its k-points, surface states and underside included, so they aren't the material's own. The dipole is the whole cell's, and is positive where its positive end is on top. Numbers differ from state to state. Positions are those of the reacting atom, its ligands and their bonded neighbours, or of the atoms around a vacancy, with the vacuum along +z.", "each": [{"state": "the starting surface", "formula": "Mg₄₈O₄₈", "bonded_neighbours_Å": {"Mg74": "O58 2.08, O90 2.10, O89 2.10, O85 2.10, O86 2.10"}, "bonds_that_tie_it_to_the_surface_Å": {"Mg74": [2.08, 2.1, 2.1, 2.1, 2.1]}, "bader_charges_e": {"Mg74": 1.74}, "gap_eV": {"r²SCAN+rVV10": 4.09, "HSE06-D3(BJ)": 4.89}, "band_edges_from_the_vacuum_eV": {"r²SCAN+rVV10": {"highest_filled": -5.45, "lowest_empty": -1.36}, "HSE06-D3(BJ)": {"highest_filled": -6.1, "lowest_empty": -1.22}}, "dipole_e_Å": 0.0, "positions_Å": "O58 5.91 2.96 8.12; Mg74 5.91 2.96 10.20; O85 4.43 1.48 10.24; O86 4.43 4.44 10.24; O89 7.40 1.48 10.24; O90 7.40 4.44 10.24"}, {"state": "the surface with 1 SCH₃ on its Mg atom and 1 H on its O atoms", "formula": "Mg₄₈CH₄SO₄₈", "other_starts_relaxed_by_dft_lie_higher_by_eV": [0.0, 0.03, 0.03], "bonded_neighbours_Å": {"Mg74": "O89 2.01, O85 2.12, O90 2.12, O58 2.23, O86 2.36, H97 2.18, S98 2.57", "H97": "O86 1.05, Mg74 2.18"}, "bonds_that_tie_it_to_the_surface_Å": {"Mg74": [2.01, 2.12, 2.12, 2.23, 2.36]}, "ligands'_bonds_to_metal_atoms_Å": ["SCH₃: S98–Mg74 2.57"], "rise_from_its_starting_place_Å": 0.17, "bader_charges_e": {"Mg74": 1.74, "S98": -0.68, "sum over the ligands": -0.76}, "gap_eV": {"r²SCAN+rVV10": 3.19, "HSE06-D3(BJ)": 3.78}, "band_edges_from_the_vacuum_eV": {"r²SCAN+rVV10": {"highest_filled": -5.15, "lowest_empty": -1.95}, "HSE06-D3(BJ)": {"highest_filled": -5.62, "lowest_empty": -1.85}}, "dipole_e_Å": -0.53, "positions_Å": "O58 5.91 2.97 8.15; Mg74 6.01 2.86 10.37; O85 4.42 1.47 10.23; O86 4.33 4.51 10.28; O89 7.43 1.44 10.22; O90 7.40 4.46 10.21; H97 4.69 4.34 11.25; S98 5.58 3.69 12.77; C99 4.00 2.93 13.30; H100 4.00 2.80 14.38; H101 3.88 1.95 12.84; H102 3.15 3.56 13.05"}, {"state": "CH₃SH", "formula": "CH₄S", "bonded_neighbours_Å": {"H1": "S2 1.34"}, "bader_charges_e": {"H1": -0.06, "S2": 0.02}}]}, "run_times": ["r²SCAN+rVV10 relaxation in our DFT code, with the learned potential PET-MAD choosing the steps, 5 runs (96 to 102 atoms): 31 to 103 s each on 16 vCPUs (AMD EPYC, Intel Xeon).", "r²SCAN+rVV10 single point in our DFT code, with a search for lower electronic states, 5 runs (96 to 102 atoms): 44 to 114 s each on 16 vCPUs (AMD EPYC, AMD EPYC 9755, Intel Xeon).", "search for low forms with the learned potential PET-MAD and D3(BJ), 4 runs (97 to 102 atoms): 744 to 1,869 s each on 16 vCPUs (AMD EPYC, Intel Xeon).", "search for low forms with the learned potential PET-MAD and D3(BJ) (96 atoms): 1,757 s on 32 vCPUs (AMD EPYC).", "rev-vdW-DF2 single point in our DFT code, with a search for lower electronic states, 2 runs (96 to 102 atoms): 24 to 65 s each on 16 vCPUs (AMD EPYC, Intel Xeon 6975P-C).", "RPBE single point in our DFT code, with a search for lower electronic states, 2 runs (96 to 102 atoms): 19 to 34 s each on 16 vCPUs (AMD EPYC).", "HSE06-D3(BJ) single point in our DFT code, with a search for lower electronic states, 2 runs (96 to 102 atoms): 13 to 14 s each on one H100.", "ωB97M-V single point in our DFT code, with a search for lower electronic states (96 atoms): 21 s on one H200.", "ωB97M-V single point in our DFT code, with a search for lower electronic states (102 atoms): 27 s on one H100.", "search for a molecule's low forms with the learned potential OrbMol-v2 (6 atoms): 11 s on 8 vCPUs (AMD EPYC).", "r²SCAN+rVV10 relaxation of a molecule in our DFT code, with the learned potential OrbMol-v2 choosing the steps (6 atoms): 18 s on 16 vCPUs (AMD EPYC).", "r²SCAN+rVV10 single point of a molecule in our DFT code, with a search for lower electronic states (6 atoms): 41 s on 8 vCPUs (AMD EPYC).", "rev-vdW-DF2 single point of a molecule in our DFT code, with a search for lower electronic states (6 atoms): 25 s on 8 vCPUs (AMD EPYC).", "RPBE single point of a molecule in our DFT code, with a search for lower electronic states (6 atoms): 13 s on 8 vCPUs (AMD EPYC).", "HSE06-D3(BJ) single point of a molecule in our DFT code, with a search for lower electronic states (6 atoms): 25 s on 8 vCPUs (AMD EPYC).", "ωB97M-V single point of a molecule in our DFT code, with a search for lower electronic states (6 atoms): 85 s on 8 vCPUs (AMD EPYC)."]}